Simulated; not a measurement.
{"material": "PtGa₂ with Sb on 6 of 14 Ga sites", "family": "alloyed compounds of solder joints and wire bonds", "design": {"compound": "PtGa2", "pad_additive": "none", "pad_percent": 10, "solder_additive": "Sb", "solder_percent": 40}, "formula": "Pt7Ga8Sb6", "started_from": "a measured structure of the plain compound (Wyckoff, Crystal Structures, volume 1, 1963; Crystallography Open Database 9009033)", "space_group_of_that_start": "Fm-3m", "method": "r²SCAN, at 0 K, with the cell and atoms relaxed and without spin–orbit coupling", "check_against_measurements": {"summary": "For plain compounds the change of volume passed its check against diffraction, where differences between two missed by 1.6 percentage points (root mean square, 106 crystals), or 2.1 for those of Fe and Co (19). So did an additive's effect on it in alloys without Fe or Co, missing by 0.8 in 10 series. The heat was compared with calorimetry on 52 crystals, and on 11 additions, whose effects it missed by 3.7 kJ for each mole of atoms, against a bar of 2.5, and the energy above rivals is unchecked.", "properties": {"change of volume": {"bar": "missed, with an error in an additive's effect of 1.01 percentage points in alloys with Fe or Co, the only ones that missed, against a bar of 1 and 1.7 for predicting no change", "least_change_taken_as_resolved": "2.2 percentage points"}, "heat of reaction": {"bar": "missed, with an error in a change of 11 kJ for each mole of atoms, against a bar of 8 and 27 for predicting no change", "least_change_taken_as_resolved": "11.1 kJ/mol of atoms"}}}, "warnings": "The compound is in the lowest of the ordered structures that were tried, which isn't always the one that is known, and it may form only when hot or under pressure. Most measured compounds of Cu, Ni, Fe and Co give out more heat than is calculated, so a positive heat needn't mean that one doesn't form. The rivals are the elements and a list of binary compounds, calculated in the same way, with no solid solutions or ternary compounds. Phonons aren't tested.", "volume_change_on_forming_from_the_solid_elements_percent": -6.9, "heat_of_formation_kJ_per_mole_of_atoms": -46.31, "energy_above_its_rivals_kJ_per_mole_of_atoms": 10.35, "rivals_lowest_mixture_by_shares_of_the_atoms": {"PtGa2": 0.571, "PtSb2": 0.429}, "largest_move_of_an_atom_on_relaxing_angstrom": 0.12, "largest_strain_of_the_cells_shape_percent": 0.1, "passes_the_test_of_stability": false, "test_of_stability": "On relaxing, no atom moves by over 0.6 Å and the cell's shape strains by at most 12%. The crystal also lies at most 5 kJ for each mole of atoms above its rivals, or, if the compound without additives already lies above its own rivals, at most 5 kJ more than that.", "volume_cubic_angstrom_per_atom": 19.957, "density_g_per_cm3": 10.515, "structure_before_relaxing": {"cell_angstrom": [[5.795, 3.3457, 3.5767], [-5.795, 3.3457, 3.5767], [0.0, -6.6915, 3.5767]], "symbols": ["Pt", "Ga", "Ga", "Pt", "Ga", "Sb", "Pt", "Ga", "Sb", "Pt", "Ga", "Sb", "Pt", "Ga", "Sb", "Pt", "Ga", "Sb", "Pt", "Ga", "Sb"], "fractional_positions": [[0.42857, 0.28571, -0.0], [0.39286, 0.96429, 0.10714], [0.32143, 0.32143, 0.32143], [0.28571, -0.0, 0.42857], [0.25, 0.67857, 0.53571], [0.17857, 0.03571, 0.75], [0.71429, 0.85714, 0.14286], [0.67857, 0.53571, 0.25], [0.60714, 0.89286, 0.46429], [-0.0, 0.42857, 0.28571], [0.96429, 0.10714, 0.39286], [0.89286, 0.46429, 0.60714], [0.85714, 0.14286, 0.71429], [0.82143, 0.82143, 0.82143], [0.75, 0.17857, 0.03571], [0.14286, 0.71429, 0.85714], [0.10714, 0.39286, 0.96429], [0.03571, 0.75, 0.17857], [0.57143, 0.57143, 0.57143], [0.53571, 0.25, 0.67857], [0.46429, 0.60714, 0.89286]]}, "structure_after_relaxing": {"cell_angstrom": [[5.8129, 3.3561, 3.5805], [-5.8129, 3.3561, 3.5805], [0.0, -6.7121, 3.5805]], "symbols": ["Pt", "Ga", "Ga", "Pt", "Ga", "Sb", "Pt", "Ga", "Sb", "Pt", "Ga", "Sb", "Pt", "Ga", "Sb", "Pt", "Ga", "Sb", "Pt", "Ga", "Sb"], "fractional_positions": [[0.42557, 0.28646, 0.00508], [0.38976, 0.97673, 0.11457], [0.32008, 0.32008, 0.32008], [0.28646, 0.00508, 0.42557], [0.25259, 0.66359, 0.52878], [0.18115, 0.03349, 0.74846], [0.71384, 0.86012, 0.14356], [0.66359, 0.52878, 0.25259], [0.60785, 0.89359, 0.46414], [0.00508, 0.42557, 0.28646], [0.97673, 0.11457, 0.38976], [0.89359, 0.46414, 0.60785], [0.86012, 0.14356, 0.71384], [0.82381, 0.82381, 0.82381], [0.74846, 0.18115, 0.03349], [0.14356, 0.71384, 0.86012], [0.11457, 0.38976, 0.97673], [0.03349, 0.74846, 0.18115], [0.56677, 0.56677, 0.56677], [0.52878, 0.25259, 0.66359], [0.46414, 0.60785, 0.89359]]}, "additives_sites": "One ordered arrangement, the lowest that the learned potential PET-MAD found on relaxing candidates. It also gave the starting volume.", "unused_percentage": "Where the design's additive is \"none\", nothing is added, and the percentage beside it has no effect.", "run_times": ["search of arrangements with the learned potential PET-MAD (21 atoms): 82 s on 16 vCPUs (AMD EPYC).", "r²SCAN relaxation of the cell, 2 runs (21 atoms): 351 to 380 s each on 16 vCPUs (Intel Xeon).", "r²SCAN bands in the DFT code (21 atoms): 104 s on 16 vCPUs (Intel Xeon)."]}